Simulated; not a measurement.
{"formula": "ZrMoGe", "space_group": "Pnma", "property": "vacancy", "of": {"defect": "Ge vacancy", "charge": 0}, "method": {"name": "r²SCAN supercell, relaxed in a fixed cell", "program": "dft", "known_error": "In 25 pure metals the vacancy's energy was 0.3 eV from the measured one on average and up to 1.1 eV off; no alloy or metallic compound was checked, and of magnetic compounds only two oxides, whose O vacancies were 0.3 and 0.9 eV too high."}, "notes": ["It is in a supercell of 48 atoms that repeats every 10.0 Å.", "In the compound the chemical potential of Ge is at most its element's, and wherever it is lower, the vacancy costs less by as much."], "values": {"formation_energy_with_its_atom_put_in_its_element_eV": 3.86, "the_same_with_no_atom_moved_eV": 4.02, "element_as": "Ge (space group Fd-3m)", "change_of_net_moment_muB": 0.0}, "structure": {"cell": {"a": 7.028, "b": 3.574, "c": 8.343}, "sites": [["Zr", "4c", 0.0485, 0.25, 0.1676], ["Mo", "4c", 0.1277, 0.25, 0.5598], ["Ge", "4c", 0.2509, 0.25, 0.8615]], "relaxed_in": "r²SCAN", "starting_structure": "a calculated one from the Materials Project"}, "ground_state": {"method": "r²SCAN", "program": "dft", "energy_above_hull_meV_per_atom": 0, "magnetic_order": "none"}, "notes_on_the_results": {"notes": ["Relaxing moves the nearest atoms: 4 Mo by 0.04 Å inwards on average; 5 Zr by 0.05 Å inwards on average.", "A learned potential (PET-OMat) gave DFT its first guess. It also pushed the atoms around this vacancy to look for other minima, and the lowest that it reached in that way led DFT to a higher form. Also relaxed: the same site from a pushed guess, 0.25 eV higher (its largest move is Mo's 1.78 Å and its shortest new contact is Mo–Zr at 2.70 Å). That comparison is only on the relaxation's coarser k-points."]}, "run_times": {"this_property": ["The learned potential PET-OMat, relaxations of a supercell with a vacancy (47 atoms, 1 defect position): 27 s on 16 vCPUs (AMD EPYC).", "r²SCAN relaxation in a fixed cell, 3 runs (16 k-points): from 27 s (48 atoms, 4 steps) to 77 s (47 atoms, 5 steps) on 16 vCPUs, summing to 2.8 min.", "r²SCAN single point, 6 runs (47 atoms): from 21 s (16 k-points) to 4.5 min (192 k-points) on 16 vCPUs, summing to 8.6 min.", "r²SCAN single point, 2 runs (12 atoms): 9 s (64 k-points) and 30 s (768 k-points) on 4 vCPUs.", "Together these used 3.2 vCPU-hours.", "Its runs, timed or not, include those on the perfect crystal, but not any shared ones behind its element's energy."]}}